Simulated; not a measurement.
{"formula": "C18H20MnN4O8", "space_group": "P-1", "property": "Bader charges", "method": {"name": "r²SCAN+rVV10, with Bader's analysis of the density", "program": "our DFT code", "known_error": "In our tests on over 100 crystals, our DFT code's and VASP's mean charges of an element differed by 0.01 e in the median, and by about 0.3 e at most, in perchlorates, where our DFT code's match a calculation with all the electrons."}, "notes": ["Sites are numbered by element in the order of the structure's list, and are given only where an element's atoms differ by 0.05 e or more.", "A Bader charge is not an oxidation state: in a salt it's usually smaller, and in an alloy it also counts how the atoms share the space.", "Our own script averages the atoms' charges, and gives any maximum of the density on a bond between two like atoms of a non-metal or metalloid to those atoms.", "The remaining notes are on the crystal's structure and ground state.", "Without a U, the gap in r²SCAN+rVV10 of a compound with moments on an open d shell can be several times too narrow.", "r²SCAN+rVV10 can choose the wrong magnetic order, or give one to a crystal that really has none."], "caution": "The crystal's structure or ground state is in some doubt; see the notes after the results.", "values": {"mean_charges_e": {"N": -1.43, "H": 0.21, "Mn": 1.61, "C": 0.56, "O": -1.27}, "charges_of_unlike_sites_e": {"N1": -1.53, "N2": -1.34, "H1": 0.12, "H2": 0.08, "H3": 0.03, "H4": 0.14, "H5": 0.63, "H6": 0.16, "H7": 0.02, "H8": 0.63, "H9": 0.17, "H10": 0.13, "C1": 0.28, "C2": 0.02, "C3": 1.78, "C4": 1.99, "C5": 0.47, "C6": -0.01, "C7": 0.01, "C8": 0.44, "C9": 0.06}, "mean_basin_volumes_Å3": {"N": 14.8, "H": 4.9, "Mn": 9.8, "C": 8.6, "O": 17.4}}, "structure": {"cell": {"a": 5.222, "b": 9.667, "c": 10.227, "alpha": 68.86, "beta": 75.5, "gamma": 80.28}, "sites": [["N", "2i", 0.2558, 0.7899, 0.0501], ["N", "2i", 0.2693, 0.688, 0.6907], ["H", "2i", 0.0507, 0.2663, 0.1595], ["H", "2i", 0.0948, 0.4008, 0.2322], ["H", "2i", 0.1928, 0.4109, 0.913], ["H", "2i", 0.1662, 0.5816, 0.5708], ["H", "2i", 0.2492, 0.0282, 0.1772], ["H", "2i", 0.2422, 0.0899, 0.4009], ["H", "2i", 0.2808, 0.5464, 0.9695], ["H", "2i", 0.439, 0.1237, 0.0326], ["H", "2i", 0.3859, 0.797, 0.8039], ["H", "2i", 0.5141, 0.6932, 0.3554], ["Mn", "1a", 0, 0, 0], ["C", "2i", 0.0423, 0.637, 0.8096], ["C", "2i", 0.1208, 0.5134, 0.9382], ["C", "2i", 0.1489, 0.1052, 0.67], ["C", "2i", 0.232, 0.6924, 0.1635], ["C", "2i", 0.3046, 0.6535, 0.5706], ["C", "2i", 0.3381, 0.19, 0.5385], ["C", "2i", 0.3682, 0.1631, 0.41], ["C", "2i", 0.4308, 0.7761, 0.7028], ["C", "2i", 0.499, 0.7146, 0.4538], ["O", "2i", 0.0541, 0.9326, 0.3469], ["O", "2i", 0.2242, 0.0757, 0.7864], ["O", "2i", 0.2073, 0.5936, 0.2771], ["O", "2i", 0.2569, 0.0953, 0.078]], "relaxed_in": "r²SCAN+rVV10", "starting_structure": "a measured one from the Crystallography Open Database"}, "ground_state": {"method": "r²SCAN+rVV10", "program": "our DFT code", "energy_above_hull_meV_per_atom": 185, "magnetic_order": "ferromagnetic", "kind_of_order_is_decided_in_this_method": false}, "notes_on_the_results": {"notes": ["The remaining notes are on the crystal's structure and ground state.", "Its volume ends 7% smaller than in the measured structure from which it began. The calculation leaves out thermal and zero-point expansion.", "The magnetic order is undecided, since the lowest states are too close to rank with confidence."]}, "run_times": {"this_property": ["Our DFT code, r²SCAN+rVV10 single point with Bader charges (51 atoms, 96 k-points, spin-polarised): 1.9 min on 16 vCPUs (AMD EPYC)."]}}